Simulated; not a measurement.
{"formula": "Li2O2", "space_group": "C2/m", "property": "pair of antisites", "of": {"defect": "Li and O on each other's sites", "charge": 0}, "method": {"name": "r²SCAN supercell, relaxed in a fixed cell", "program": "dft", "known_error": "It wasn't checked against measurement; in our tests larger cells changed it by up to 0.52 eV, and may change it by more where the two atoms aren't neighbours or leave their sites."}, "notes": ["DFT relaxed at least one pair, and any others may have been relaxed only by a learned potential (PET-OMat).", "Only the neutral defect was calculated, though in a crystal with a gap a charged one may cost less.", "The remaining notes are on the crystal's structure and ground state.", "The gap in r²SCAN is typically 20 to 30% too narrow, by our tests."], "caution": "Some of these results are doubtful; see the notes after them.", "structure": {"cell": {"a": 5.631, "b": 3.473, "c": 3.885, "beta": 112.48}, "sites": [["Li", "4i", 0.2167, 0, 0.2509], ["O", "4i", 0.1133, 0, 0.6837]], "relaxed_in": "r²SCAN", "starting_structure": "a calculated one from the Alexandria database"}, "values": {"energy_to_exchange_two_nearby_atoms_eV": null}, "ground_state": {"method": "r²SCAN", "program": "dft", "energy_above_hull_meV_per_atom": 22, "magnetic_order": "none"}, "notes_on_the_results": {"notes": ["Its energy isn't settled. No pair that was calculated stays exchanged: on relaxing, an atom goes back to its own site.", "The remaining notes are on the crystal's structure and ground state.", "The crystal lies 22 meV per atom above another structure of this formula, one from the Materials Project in space group P6_3/mmc."]}, "run_times": {"this_property": ["The learned potential PET-OMat, relaxations of a supercell with an antisite pair, 2 runs (96 atoms): 63 s (3 defect positions) and 95 s (1 defect position) on 16 vCPUs (AMD EPYC).", "r²SCAN relaxation in a fixed cell, 4 runs (96 atoms, 9 k-points): from 53 s (15 steps) to 1.9 min (22 steps) on 16 vCPUs (Intel Xeon), summing to 5.2 min.", "r²SCAN single point, 8 runs (96 atoms, 9 k-points, spin-polarised): 20 to 46 s each on 16 vCPUs (Intel Xeon), summing to 4.5 min.", "r²SCAN single point, 2 runs (4 atoms): 6 s (216 k-points) and 12 s (576 k-points) on 4 vCPUs (Intel Xeon).", "Together these used 3.3 vCPU-hours.", "Its runs, timed or not, include those on the perfect crystal."]}}